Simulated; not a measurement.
{"formula": "C8H8O6Zn", "space_group": "C2/c", "property": "electric field gradients and quadrupole couplings", "method": {"name": "r²SCAN+rVV10", "program": "dft", "known_error": "In our tests on 74 crystals, 83 quadrupole couplings of various elements lay typically 10% from the measured ones, and within 25% four times in five, though small ones can be far off."}, "notes": ["The gradients are for atoms at rest. Vzz is the tensor's principal value of largest size. A coupling is the size of eQVzz/h, for the isotope's tabulated quadrupole moment Q (Stone, IAEA, INDC(NDS)-0833, 2021). A site's number counts its element's sites in the structure's order.", "Our tests had no ²H. Where water or a CH₃, NH₃ or NH₄ group turns, a measured coupling is an average, and can be far smaller.", "The remaining notes are on the crystal's structure and ground state.", "The gap in r²SCAN+rVV10 is typically 20 to 30% too narrow, by our tests."], "caution": "Some of these results are doubtful; see the notes after them.", "values": {"sites": {"Zn": {"Vzz_1e21_V_per_m2": 8.13, "asymmetry": 0.05, "Vzz_axis": "at 66° to its shortest bond (to O)", "isotope": "67Zn", "quadrupole_coupling_size_MHz": 24.0, "highest_NQR_line_MHz": 7.19}, "H1": {"Vzz_1e21_V_per_m2": 2.81, "asymmetry": 0.17, "isotope": "2H", "quadrupole_coupling_size_MHz": 0.194, "highest_NQR_line_MHz": 0.154}, "H2": {"Vzz_1e21_V_per_m2": 3.42, "asymmetry": 0.16, "isotope": "2H", "quadrupole_coupling_size_MHz": 0.236, "highest_NQR_line_MHz": 0.186}, "H3": {"Vzz_1e21_V_per_m2": 2.87, "asymmetry": 0.04, "isotope": "2H", "quadrupole_coupling_size_MHz": 0.199, "highest_NQR_line_MHz": 0.151}, "H4": {"Vzz_1e21_V_per_m2": 2.84, "asymmetry": 0.04, "isotope": "2H", "quadrupole_coupling_size_MHz": 0.196, "highest_NQR_line_MHz": 0.149}, "C1": {"Vzz_1e21_V_per_m2": 3.83, "asymmetry": 0.47}, "C2": {"Vzz_1e21_V_per_m2": 3.37, "asymmetry": 0.11}, "C3": {"Vzz_1e21_V_per_m2": 2.5, "asymmetry": 0.58}, "C4": {"Vzz_1e21_V_per_m2": 3.36, "asymmetry": 0.12}, "O1": {"Vzz_1e21_V_per_m2": -14.6, "asymmetry": 0.52, "isotope": "17O", "quadrupole_coupling_size_MHz": 9.06, "highest_NQR_line_MHz": 2.59}, "O2": {"Vzz_1e21_V_per_m2": -11.7, "asymmetry": 0.58, "isotope": "17O", "quadrupole_coupling_size_MHz": 7.26, "highest_NQR_line_MHz": 2.06}, "O3": {"Vzz_1e21_V_per_m2": 10.1, "asymmetry": 0.81, "isotope": "17O", "quadrupole_coupling_size_MHz": 6.25, "highest_NQR_line_MHz": 1.71}}}, "structure": {"cell": {"a": 14.663, "b": 4.924, "c": 12.029, "beta": 103.43}, "sites": [["Zn", "4e", 0, 0.0371, 0.25], ["H", "8f", 0.0578, 0.2427, 0.5846], ["H", "8f", 0.0807, 0.4061, 0.7047], ["H", "8f", 0.1103, 0.3222, 0.0785], ["H", "8f", 0.2323, -0.0036, 0.1718], ["C", "8f", 0.1105, 0.3597, 0.3955], ["C", "8f", 0.1726, 0.2951, 0.0462], ["C", "8f", 0.1822, 0.4376, 0.9492], ["C", "8f", 0.2403, 0.1093, 0.0973], ["O", "8f", 0.0575, 0.2349, 0.6672], ["O", "8f", 0.0562, 0.2512, 0.4485], ["O", "8f", 0.1059, 0.2991, 0.2903]], "relaxed_in": "r²SCAN+rVV10", "starting_structure": "a measured one from the Crystallography Open Database"}, "ground_state": {"method": "r²SCAN+rVV10", "program": "dft", "energy_above_hull_meV_per_atom": 126, "magnetic_order": "none"}, "notes_on_the_results": {"notes": ["Where the asymmetry is near 1, Vzz's sign and axis say little."]}, "run_times": {"this_property": ["r²SCAN+rVV10 single point with electric field gradients (46 atoms, 108 k-points): 19 s on 16 vCPUs (AMD EPYC)."]}}